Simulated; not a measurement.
{"formula": "La2NSe", "space_group": "R3m", "property": "optical response and colour of a metal", "method": {"name": "r²SCAN", "program": "dft", "known_error": "In our tests on 21 metals, its reflectance near 633 nm missed the measured one by 4 percentage points in the median, but by 19 to 28 in copper, TiN and AuAl₂, and in an earlier test by 38 in VN."}, "notes": ["The spectrum is that of independent particles, without local fields or spin–orbit coupling. The free electrons' damping isn't calculated, but taken as 0.1 eV. The transitions between bands are smeared by 0.1 eV, and their lifetimes, which would smooth peaks and dips, are left out.", "A reflectance is a flat surface's at normal incidence, and the colour is that of its mirror reflection in daylight. They and ε are means over polarisations. The film is free-standing and has that mean ε, and the sunlight is AM1.5G. The sphere is far smaller than the wavelength, and a value for a range is a mean over photon energy. The dip is the lowest clear local minimum from 390 to 750 nm, and its place is only rough.", "These are the figures of the magnetic order that is given, and can change much with that order. The plasma energy and colour can be far off if the moments are false. r²SCAN misplaces the f levels of La, so the transitions from or to them are unreliable.", "The lowest plasmon is taken as the first energy at which ε₁ rises through zero with an ε₂ under 2, or under 5 if that zero is sharp. The strongest peak of energy loss can lie far higher.", "The remaining notes are on the crystal's structure and ground state.", "r²SCAN can give a metal moments that are too large, or that the real one lacks, and can choose the wrong order."], "caution": "The crystal's structure or ground state is in some doubt; see the notes after the results.", "values": {"unscreened_plasma_energy_of_free_electrons_eV": 1.72, "least_unscreened_plasma_energy_over_polarisations_eV": 1.3, "polarisation_of_plasmon_and_onset": "across c", "lowest_plasmon_eV": 0.53, "interband_onset_eV": 0.81, "width_of_clear_window_above_plasmon_eV": 0.28, "reflectance_percent": {"450 nm": 24, "550 nm": 21, "633 nm": 23, "650 nm": 28}, "permittivity_at_633_nm": {"ε1": 2.7, "ε2": 4.5}, "dip_in_reflectance": {"wavelength_nm": 600, "reflectance_percent": 18}, "interband_ε2": {"0.5 eV": 0.0, "0.75 eV": 0.57, "1 eV": 3.0, "1.25 eV": 6.5, "1.5 eV": 9.1, "2 eV": 3.8, "3 eV": 3.3, "5 eV": 8.7}, "colour_CIELAB": {"L*": 53, "a*": 2, "b*": -5, "C*": 6}, "sunlight_absorbed_by_an_opaque_piece_percent": 71, "daylight_through_a_10_nm_film_percent": 69, "width_of_hyperbolic_range_eV": 0.05, "absorption_of_a_small_sphere_in_water_um2_per_um3": {"400 to 700 nm": 8.9, "700 to 1350 nm": 4.7}, "mean_interband_ε2_from_800_to_2500_nm": 3.9}, "structure": {"cell": {"a": 3.91, "c": 21.151}, "sites": [["La", "3a", 0, 0, 0], ["La", "3a", 0, 0, 0.2004], ["N", "3a", 0, 0, 0.5925], ["Se", "3a", 0, 0, 0.7661]], "relaxed_in": "r²SCAN", "starting_structure": "a calculated one from the Alexandria database"}, "ground_state": {"method": "r²SCAN", "program": "dft", "energy_above_hull_meV_per_atom": 65, "magnetic_order": "ferromagnetic", "kind_of_order_is_decided_in_this_method": false}, "notes_on_the_results": {"notes": ["The free electrons' plasma energy is 1.72 eV (1.9 across c and 1.3 along c). The plasmon is given for light polarised across c, where the crystal conducts best. With the transitions between bands, the lowest plasmon lies at 0.53 eV, where that polarisation's ε₁ rises through zero and ε₂, with the free electrons' part, is 2.3. With such a loss a zero counts only if its width is under a fifth of its energy, and this one's width is 0.09 eV, which depends on the assumed damping. By axis, the lowest plasmons are: 0.53 eV across c and none under 8 eV (a zero at 0.37 eV is too damped) along c.", "Up to 8 eV, the mean ε₂ of the transitions between bands has local peaks of 12 at 1.6 eV, 8.8 at 4.8 eV and 8.3 at 7.2 eV. For light polarised across c, the ε₂ of the transitions between bands first reaches 1 at 0.81 eV. It stays under 1 from the plasmon up to 0.81 eV, which is a clear window of 0.28 eV.", "At 633 nm, depending on the polarisation, it reflects 22% across c and 25% along c, a contrast of 3 points.", "Between 0.5 and 5 eV, a small sphere of it in water absorbs with its most prominent peak at 1.92 eV, where its cross-section for each volume is 18 μm² per μm³ and ε is 0.55 + 5.9i for the polarisation that absorbs most. By 5 eV that cross-section has risen further, to 37. The sphere's plasmon needs ε₁ near −3.5 and a small ε₂.", "From 0.42 eV to 0.47 eV the crystal is hyperbolic: ε₁ is negative for one polarisation and positive for another, and in both larger in size than ε₂. The loss matters least at 0.44 eV, where ε is −5.8 + 4.0i across c and 3.2 + 1.9i along c. Its lower end is set by the positive ε₁, and just beyond it ε is 2.0 + 2.3i along c. Its upper end is set by the negative ε₁, and just beyond it ε is −2.9 + 3.1i across c.", "The remaining notes are on the crystal's structure and ground state.", "Another structure of this formula, one from Alexandria in space group R-3m, lies 48 meV per atom below the crystal.", "The magnetic order is undecided, since the lowest states are too close to rank with confidence."]}, "run_times": {"this_property": ["r²SCAN single point with independent-particle optics (4 atoms, 2,704 k-points, 1,352-point k-mesh for the optics, 73 bands, k·p interpolation between the k-points, spin-polarised): 51 s on 16 vCPUs (Intel Xeon)."]}}